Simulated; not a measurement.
{"formula": "TiZnSn", "space_group": "Amm2", "property": "optical response and colour of a metal", "method": {"name": "r²SCAN", "program": "dft", "known_error": "In our tests on 21 metals, its reflectance near 633 nm missed the measured one by 4 percentage points in the median, but by 19 to 28 in copper, TiN and AuAl₂, and in an earlier test by 38 in VN."}, "notes": ["The spectrum is that of independent particles, without local fields or spin–orbit coupling. The free electrons' damping isn't calculated, but taken as 0.1 eV. The transitions between bands are smeared by 0.1 eV, and their lifetimes, which would smooth peaks and dips, are left out.", "A reflectance is a flat surface's at normal incidence, and the colour is that of its mirror reflection in daylight. They and ε are means over polarisations. The film is free-standing and has that mean ε, and the sunlight is AM1.5G. The sphere is far smaller than the wavelength, and a value for a range is a mean over photon energy. The dip is the lowest clear local minimum from 390 to 750 nm, and its place is only rough.", "The lowest plasmon is taken as the first energy at which ε₁ rises through zero with an ε₂ under 2, or under 5 if that zero is sharp. The strongest peak of energy loss can lie far higher. Over 8 eV ε₁ often grazes zero, so the plasmon can be many eV wide, and another zero could have counted. Its energy hasn't been tested against measurement."], "structure": {"cell": {"a": 4.119, "b": 4.06, "c": 12.694}, "sites": [["Ti", "2a", 0, 0, 0], ["Ti", "2a", 0, 0, 0.3077], ["Zn", "2a", 0, 0, 0.6441], ["Zn", "2b", 0.5, 0, 0.4871], ["Sn", "2b", 0.5, 0, 0.1497], ["Sn", "2b", 0.5, 0, 0.8419]], "relaxed_in": "r²SCAN", "starting_structure": "a calculated one from the Alexandria database"}, "values": {"unscreened_plasma_energy_of_free_electrons_eV": 3.26, "least_unscreened_plasma_energy_over_polarisations_eV": 2.69, "polarisation_of_plasmon_and_onset": "along c", "lowest_plasmon_eV": 15.19, "interband_onset_eV": null, "reflectance_percent": {"450 nm": 45, "550 nm": 52, "633 nm": 54, "650 nm": 53}, "permittivity_at_633_nm": {"ε1": 3.6, "ε2": 23}, "dip_in_reflectance": {"wavelength_nm": 420, "reflectance_percent": 45}, "interband_ε2": {"0.5 eV": 48, "0.75 eV": 36, "1 eV": 32, "1.25 eV": 30, "1.5 eV": 26, "2 eV": 23, "3 eV": 15, "5 eV": 15}, "colour_CIELAB": {"L*": 77, "a*": 1, "b*": 6, "C*": 6}, "sunlight_absorbed_by_an_opaque_piece_percent": 45, "daylight_through_a_10_nm_film_percent": 23, "width_of_hyperbolic_range_eV": 0.0, "absorption_of_a_small_sphere_in_water_um2_per_um3": {"400 to 700 nm": 13, "700 to 1350 nm": 4.7}, "mean_interband_ε2_from_800_to_2500_nm": 33}, "ground_state": {"method": "r²SCAN", "program": "dft", "energy_above_hull_meV_per_atom": 74, "magnetic_order": "none"}, "notes_on_the_results": {"notes": ["The free electrons' plasma energy is 3.26 eV (2.7 along a, 3.4 along b and 3.6 along c). The plasmon is given for light polarised along c, where the crystal conducts best. That polarisation's ε₁ first rises through zero at 0.76 eV, but with an ε₂ of 43 that is too damped to count as a plasmon. The lowest zero that is sharp, or has little loss, is the plasmon at 15.19 eV.", "Up to 8 eV, the mean ε₂ of the transitions between bands has a local peak of 20 at 4.3 eV. For light polarised along c, the ε₂ of the transitions between bands is already over 1 at 0.3 eV, the lowest energy that is looked at, so no onset is given. A clear window, in which it stays under 1 just above the plasmon, is looked for only where the plasmon lies under 5 eV.", "At 633 nm, depending on the polarisation, it reflects 52% along a, 52% along b and 58% along c, a contrast of 6 points.", "The absorption of a small sphere of it in water has no strong, clear peak between 0.5 and 5 eV, but rises to 36 μm² per μm³ by 5 eV. The sphere's plasmon needs ε₁ near −3.5 and a small ε₂.", "From 1.97 eV to 2.53 eV, ε₁ is negative for one polarisation and positive for another, and that is the widest of several such stretches. But to count as hyperbolic it has to be larger in size than ε₂ in both, and no such range is 0.05 eV wide. Within that stretch it comes nearest at 2.24 eV, where ε is 1.6 + 21i along a, 3.0 + 16i along b and −3.1 + 18i along c."]}, "run_times": {"this_property": ["r²SCAN single point with independent-particle optics (6 atoms, 576 k-points, 81 bands, k·p interpolation between the k-points): 2.4 min on 4 vCPUs (Intel Xeon)."]}}